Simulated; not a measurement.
{"title": "On bare anatase TiO₂(101), one Ti atom takes 1 acnac", "sort": "removal by an acid", "process": "A model of a step in thermal atomic layer etching. Materials and reagents are varied systematically, so this pair needn't be a known or workable etch.", "surface": "bare anatase TiO₂(101). The reacting atom is one of the top Ti atoms, chosen for its low coordination. It starts with 5 O as neighbours.", "notation": "Each energy is that of its equation's right side less the left, so it's negative where energy is released. What isn't in square brackets is a gas. acnac is 4-iminopent-2-en-2-olate.", "series": [{"series": "On oxides, a metal atom takes 1 acnac", "what_changes": "the surface", "here": "bare anatase TiO₂(101)"}, {"series": "On bare anatase TiO₂(101), one Ti atom takes 1 of an anionic ligand", "what_changes": "the ligand", "here": "acnac"}, {"series": "On bare anatase TiO₂(101), one Ti atom takes one acnac after another", "what_changes": "their number", "here": 1}], "method": {"slab": "The slab was cut from the bulk crystal, with 4 corrugated layers, of which the lowest is held. Its back is bare and relaxed. For this record DFT relaxed all but the 48 held atoms of the slab's 192 (Ti₆₄O₁₂₈), in a periodic cell of 12.73 by 12.73 Å at 107° (1.55 nm²) that is 32.5 Å high.", "dft": "Plane-wave PAW DFT in our DFT code, with a cutoff of 570 eV (around which the plane waves fade out), the Γ point alone, Gaussian smearing of 0.02 eV and a dipole correction. Each gas is one molecule in a box, at the same cutoff. Structures were converged on r²SCAN+rVV10's own forces, to 0.03 eV/Å unless a doubt says otherwise, by our optimiser, in which a learned potential only chooses the next point. Each energy is then a single point with a search for lower electronic states, magnetic ones included. The values in HSE06-D3(BJ), rev-vdW-DF2, RPBE and ωB97M-V are such single points on r²SCAN+rVV10's structures, and not those methods' own minima or saddles. RPBE has no dispersion term, so can put a state that dispersion binds, as it does a large adsorbed molecule, far too high.", "search": "Each changed surface was searched with the potential PET-MAD-S 1.6, learned from r²SCAN without spin, with D3(BJ) added, in 432 relaxations from random starts, short hot dynamics, ligands placed anew, hops of anions and hops of protons. Only forms in which every ligand is whole and bonded to the reacting atom, and no other metal atom has moved by over 1.6 Å, were counted. Those counts include a deeper search, from new starts and with more moves of anions, for the surface with 1 acnac on its Ti atom and 1 H on its O atoms. Molecules' shapes and spins were searched with the learned potential OrbMol-v2. DFT relaxed the lowest one or few of each, and its own lowest is given. A lower form may exist."}, "known_errors": ["This sort missed our check against whether acetylacetone etches oxide powders continuously, a little or not at all, which tests only an order. Over 9 cases, the energy of an atom's whole removal from one flat face in r²SCAN+rVV10 put 7 of 20 like pairs (35%) in the measured order, where the mark was 75% and chance gives 50%. So these energies alone don't tell which oxides an acid etches. No other acid was tested. Split afterwards, 4 of 6 pairs of one valence were right, but only 3 of the other 14. The likely reason is that these energies lack the entropy of the gas that is used up, and so favour a metal that takes more ligands.", "A search with twice the effort and another seed led DFT to a form of one of the changed surfaces over 0.1 eV lower in 11 of 46 repeated cases (by up to 1.33 eV). Those repeats were made without any deeper search. On halides, slabs with 1.5 to 2.1 times the atoms changed 12 cases' energies by 0.076 eV on average (2.1% of their mean size), and by at most 0.22. VASP, on the same structures and where it found the same total moments, changed 26 cases' energies by 0.035 eV on average (1.3% of their mean size), and by at most 0.18. A finer k-mesh changed 24 cases' energies by 0.007 eV on average (0.2% of their mean size), and by at most 0.08.", "With two or more ligands on the atom, one search alone can miss a far lower form. ", "Molecules and crystals passed our check of the changes between like cases, against measured or tabulated enthalpies, which include the vibrations that these energies lack. r²SCAN+rVV10's mean errors, with their shares of the enthalpies' mean size, were 0.17 eV (5%) for 19 sublimations of halides, 0.10 eV (9%) for 13 gaseous dimers and adducts, 0.31 eV (33%) for 9 gas reactions that each exchange two to four F for Cl (half of it from InF₃ alone) and 0.33 eV (35%) for 4 reactions that form gaseous acetylacetonates. In the first two groups its values mostly lie above the enthalpies. On r²SCAN+rVV10's structures the four shares were 4, 8, 50 and 52% in HSE06-D3(BJ); 11, 10, 39 and 46% in rev-vdW-DF2; 43, 42, 41 and 53% in RPBE; 4, 5, 35 and 24% in ωB97M-V.", "Energies are electronic ones, extrapolated to no smearing, with no zero-point, thermal or entropy terms and no spin–orbit coupling. They hold for this slab and coverage, and the slab's size wasn't varied for this case.", "These are differences between minima. No barrier was calculated, nor any decomposition of the ligands, and each gas is the one written molecule, though some would condense or form larger ones."], "values": [{"quantity": "energy to take up the last ligand from its acid", "definition": "[the starting surface] + Hacnac → [the surface with 1 acnac on its Ti atom and 1 H on its O atoms]", "eV": {"r²SCAN+rVV10": -1.44, "HSE06-D3(BJ)": -1.47, "rev-vdW-DF2": -1.12, "RPBE": 0.27, "ωB97M-V": -1.52}, "agreement": "The 4 methods with dispersion agree on the sign, and span 0.40 eV, or 28% of r²SCAN+rVV10's value. RPBE, without dispersion, has the opposite sign to r²SCAN+rVV10."}], "notes": ["In the search for the surface with 1 acnac on its Ti atom and 1 H on its O atoms, the learned potential met a form 0.23 eV below its own lowest, in which a proton went back to a ligand or to a metal atom, and which DFT didn't calculate. That form was passed over, so the state may be metastable.", "With 1 acnac, 1 of the surface's own O has changed site. That state's energy includes this, on which the methods can differ much."], "states": {"about": "All of these are r²SCAN+rVV10's, unless a key names another method. An atom's number is its place in the cell, and a bonded neighbour is any atom within about 1.3 times the sum of the covalent radii. A slab's gap and edges are those of the whole thin slab at its k-points, surface states and underside included, so they aren't the material's own. The dipole is the whole cell's, and is positive where its positive end is on top. Numbers differ from state to state. Positions are those of the reacting atom, its ligands and their bonded neighbours, or of the atoms around a vacancy, with the vacuum along +z.", "each": [{"state": "the starting surface", "formula": "Ti₆₄O₁₂₈", "bonded_neighbours_Å": {"Ti181": "O149 1.77, O189 1.82, O173 1.97, O175 1.97, O164 2.03"}, "bonds_that_tie_it_to_the_surface_Å": {"Ti181": [1.77, 1.82, 1.97, 1.97, 2.03]}, "bader_charges_e": {"Ti181": 2.29}, "gap_eV": {"r²SCAN+rVV10": 2.84, "HSE06-D3(BJ)": 3.98}, "band_edges_from_the_vacuum_eV": {"r²SCAN+rVV10": {"highest_filled": -7.83, "lowest_empty": -4.99}, "HSE06-D3(BJ)": {"highest_filled": -8.55, "lowest_empty": -4.58}}, "dipole_e_Å": 0.01, "positions_Å": "O149 4.03 8.75 16.42; O164 6.37 7.03 17.39; O173 4.08 6.37 18.14; O175 6.32 9.41 18.14; Ti181 4.79 8.19 17.92; O189 3.51 9.14 18.80"}, {"state": "the surface with 1 acnac on its Ti atom and 1 H on its O atoms", "formula": "Ti₆₄C₅H₉NO₁₂₉", "other_starts_relaxed_by_dft_lie_higher_by_eV": [0.29, 0.29, 0.35, 0.39], "bonded_neighbours_Å": {"Ti181": "O164 1.87, O149 1.91, O175 1.92, O173 1.96, O194 2.10, N200 2.08", "H193": "O189 0.97"}, "bonds_that_tie_it_to_the_surface_Å": {"Ti181": [1.87, 1.91, 1.92, 1.96]}, "ligands'_bonds_to_metal_atoms_Å": ["acnac: O194–Ti157 2.19, O194–Ti181 2.10, N200–Ti181 2.08"], "rise_from_its_starting_place_Å": 0.1, "bader_charges_e": {"Ti181": 2.34, "O194": -1.26, "N200": -1.3, "sum over the ligands": -0.52}, "gap_eV": {"r²SCAN+rVV10": 1.94, "HSE06-D3(BJ)": 2.8}, "band_edges_from_the_vacuum_eV": {"r²SCAN+rVV10": {"highest_filled": -6.08, "lowest_empty": -4.14}, "HSE06-D3(BJ)": {"highest_filled": -6.55, "lowest_empty": -3.75}}, "dipole_e_Å": 0.72, "positions_Å": "O149 3.88 8.76 16.58; Ti157 2.47 9.92 17.24; O164 6.31 7.05 17.31; O173 4.02 6.33 18.07; O175 6.26 9.45 17.95; Ti181 4.92 8.08 18.02; O189 7.72 10.63 20.01; H193 8.55 10.14 20.06; O194 3.58 9.34 19.04; C195 3.72 9.90 20.23; C196 2.86 11.07 20.56; C197 4.62 9.46 21.17; C198 5.49 8.35 21.04; C199 6.35 8.01 22.23; N200 5.57 7.65 19.95; H201 2.90 11.30 21.62; H202 3.24 11.95 20.02; H203 1.82 10.90 20.27; H204 4.66 10.01 22.10; H205 5.74 7.89 23.12; H206 6.93 7.11 22.06; H207 7.03 8.84 22.40; H208 6.21 6.86 20.01"}, {"state": "Hacnac", "formula": "C₅H₉NO", "bonded_neighbours_Å": {"H1": "N8 1.02"}, "bader_charges_e": {"H1": 0.51, "O2": -1.21, "N8": -1.28}}]}, "run_times": ["r²SCAN+rVV10 relaxation in our DFT code, with the learned potential PET-MAD choosing the steps, 6 runs (192 to 208 atoms): 134 to 528 s each on 16 vCPUs (AMD EPYC, Intel Xeon).", "r²SCAN+rVV10 single point in our DFT code, with a search for lower electronic states, 6 runs (192 to 208 atoms): 296 to 749 s each on 16 vCPUs (AMD EPYC, AMD EPYC 9755, Intel Xeon 6975P-C).", "search for low forms with the learned potential PET-MAD and D3(BJ), 4 runs (195 to 208 atoms): 2,703 to 7,698 s each on 16 vCPUs (AMD EPYC).", "search for low forms with the learned potential PET-MAD and D3(BJ) (192 atoms): 4,160 s on 32 vCPUs (AMD EPYC).", "rev-vdW-DF2 single point in our DFT code, with a search for lower electronic states, 2 runs (192 to 208 atoms): 201 to 249 s each on 16 vCPUs (AMD EPYC, AMD EPYC 9755).", "RPBE single point in our DFT code, with a search for lower electronic states, 2 runs (192 to 208 atoms): 87 to 111 s each on 16 vCPUs (AMD EPYC, Intel Xeon).", "HSE06-D3(BJ) single point in our DFT code, with a search for lower electronic states (192 atoms): 30 s on one H200.", "ωB97M-V single point in our DFT code, with a search for lower electronic states (192 atoms): 55 s on one H200.", "HSE06-D3(BJ) single point in our DFT code, with a search for lower electronic states (208 atoms): 33 s on one H100.", "ωB97M-V single point in our DFT code, with a search for lower electronic states (208 atoms): 85 s on one H100.", "search for a molecule's low forms with the learned potential OrbMol-v2 (16 atoms): 68 s on 8 vCPUs (Intel Xeon).", "r²SCAN+rVV10 relaxation of a molecule in our DFT code, with the learned potential OrbMol-v2 choosing the steps (16 atoms): 30 s on 16 vCPUs (AMD EPYC).", "r²SCAN+rVV10 single point of a molecule in our DFT code, with a search for lower electronic states (16 atoms): 53 s on 8 vCPUs (AMD EPYC).", "rev-vdW-DF2 single point of a molecule in our DFT code, with a search for lower electronic states (16 atoms): 33 s on 8 vCPUs (AMD EPYC).", "RPBE single point of a molecule in our DFT code, with a search for lower electronic states (16 atoms): 18 s on 8 vCPUs (AMD EPYC).", "HSE06-D3(BJ) single point of a molecule in our DFT code, with a search for lower electronic states (16 atoms): 19 s on one H200.", "ωB97M-V single point of a molecule in our DFT code, with a search for lower electronic states (16 atoms): 20 s on one H200."]}